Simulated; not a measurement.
{"formula": "Au8In3Sn", "space_group": "Cm", "property": "plasma frequency and Fermi velocity", "method": {"name": "r²SCAN", "program": "The DFT code and BoltzTraP2 26.3.1", "known_error": "In our tests on 28 metals, its plasma frequencies missed the measured ones by 13% in the median and were mostly too high, most of all in the magnets Fe and FeSn, at 1.7 and 2.6 times the measured."}, "notes": ["BoltzTraP2 interpolated the bands from 1720 irreducible k-points. The sums over the Fermi surface are at 300 K, without spin–orbit coupling. The plasma frequency is Drude's, unscreened. All electrons are taken to have one mean free path λ, which isn't calculated. Correlations that make electrons heavier are left out."], "structure": {"cell": {"a": 10.829, "b": 8.833, "c": 6.886, "beta": 128.11}, "sites": [["Au", "2a", 0, 0, 0], ["Au", "2a", 0.1921, 0, 0.8452], ["Au", "2a", 0.4688, 0, 0.8737], ["Au", "2a", 0.6891, 0, 0.4064], ["Au", "4b", 0.2001, 0.2629, 0.1302], ["Au", "4b", 0.4697, 0.2582, 0.6175], ["In", "2a", 0.9293, 0, 0.3098], ["In", "4b", 0.2775, 0.2722, 0.7612], ["Sn", "2a", 0.4182, 0, 0.3563]], "relaxed_in": "r²SCAN", "starting_structure": "a calculated one from the Alexandria database"}, "values": {"plasma_frequency_eV": 4.42, "rms_fermi_velocity_1e5_m_per_s": 6.83, "resistivity_times_mean_free_path_1e-16_ohm_m2": 18.4, "lowest_plasma_frequency_eV": 4.25, "highest_plasma_frequency_eV": 4.51, "resistivity_times_mean_free_path_along_best_axis_1e-16_ohm_m2": 17.9, "resistivity_times_mean_free_path_along_worst_axis_1e-16_ohm_m2": 19.4}, "ground_state": {"method": "r²SCAN", "program": "dft", "energy_above_hull_meV_per_atom": 42, "magnetic_order": "none"}, "notes_on_the_results": {"notes": ["The plasma frequency is 4.51 eV at 8° from [10−1], 4.50 along b and 4.25 at 23° from [101], with a root mean square of 4.42. On their own k-mesh, these sums have 0.35 states per eV and atom at the Fermi level.", "The resistivity times λ is 17.9 × 10⁻¹⁶ Ω m² along b, 18.0 at 10° from [10−1] and 19.4 at 21° from [101], with a harmonic mean of 18.4."]}, "run_times": {"this_property": ["r²SCAN single point with band energies, 8 runs (12 atoms, 192 k-points): from 20 s (bands at 93 k-points) to 65 s (bands at 860 k-points) on 16 vCPUs, summing to 6.1 min.", "BoltzTraP2, band interpolation and Boltzmann transport, 4 runs (12 atoms, 7 bands): from 9 s (226 irreducible k-points) to 24 s (1,720 irreducible k-points) on 4 vCPUs (AMD EPYC), summing to 54 s.", "Together these used 1.7 vCPU-hours."]}}